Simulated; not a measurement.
{"formula": "K3Y3ZrSe8", "space_group": "R-3m", "property": "effective masses", "method": {"name": "r²SCAN+rVV10 without spin–orbit coupling or phonons, as the bare bands' conductivity masses, averaged over each edge's carriers at 300 K", "program": "The DFT code and BoltzTraP2 26.3.1", "known_error": "In our tests against HSE06 with spin–orbit coupling, r²SCAN's mean masses were 8% off for the electrons of 12 semiconductors and 13% off for the holes of nine, which were mostly too light."}, "notes": ["A carrier's mass is the harmonic mean over directions.", "The distance to the next band is the least at one k-point, among the states within 0.1 eV of the edge.", "Spin–orbit coupling splits a degenerate valence top, and can make the holes' density-of-states mass lighter.", "The remaining notes are on the crystal's structure and ground state.", "The gap in r²SCAN+rVV10 is typically 20 to 30% too narrow, by our tests."], "values": {"electron_mass_mₑ": 0.81, "electron_masses_by_direction_mₑ": {"in the ab plane": 0.63, "along c": 1.9}, "electron_density_of_states_mass_mₑ": 0.81, "effective_density_of_conduction_states_at_300_K_per_cm3": 1.8e+19, "conduction_bottom_at": "Γ", "distance_to_the_next_conduction_band_eV": 0.12, "hole_mass_mₑ": 0.7, "hole_masses_by_direction_mₑ": {"in the ab plane": 0.49, "along c": 6.7}, "hole_density_of_states_mass_mₑ": 1.6, "effective_density_of_valence_states_at_300_K_per_cm3": 5.1e+19, "valence_top_at": "Γ", "distance_to_the_next_valence_band_eV": 0.0}, "structure": {"cell": {"a": 8.178, "c": 23.027}, "sites": [["K", "9d", 0.5, 0, 0.5], ["Y", "9e", 0.5, 0, 0], ["Zr", "3a", 0, 0, 0], ["Se", "6c", 0, 0, 0.264], ["Se", "18h", 0.1595, 0.8405, 0.0668]], "relaxed_in": "r²SCAN+rVV10", "starting_structure": "a calculated one from the Alexandria database"}, "ground_state": {"method": "r²SCAN+rVV10", "program": "dft", "energy_above_hull_meV_per_atom": 10, "magnetic_order": "none"}, "notes_on_the_results": {"notes": ["Two bands meet at the valence top, to within 5 meV."]}, "run_times": {"this_property": ["r²SCAN+rVV10 single point with band energies, 6 runs (15 atoms, 25 k-points): from 5 s (bands at 19 k-points) to 42 s (bands at 320 k-points) on 16 vCPUs (Intel Xeon), summing to 2.8 min.", "BoltzTraP2, band interpolation and Boltzmann transport (15 atoms, 6 bands, 373 irreducible k-points): 9 s on 4 vCPUs (Intel Xeon).", "Together these used 46 vCPU-minutes."]}}